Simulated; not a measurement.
{"property": "adsorption energy", "adsorbate": "PH3", "adsorbate_name": "phosphine", "adsorbate_formula": "H3P", "surface": "bare θ-TaN(0001), ending in Ta", "series": ["Adsorption of the hydrides of Si, P, S and Cl on bare θ-TaN(0001), ending in Ta, changing the element", "Adsorption of the hydrides of group 15 on bare θ-TaN(0001), ending in Ta, changing the element"], "definition": "The energy of the slab with one adsorbate, less those of the relaxed clean slab and the free adsorbate, so that a negative one means binding. It has no zero-point, thermal or spin–orbit term.", "method": "Plane-wave PAW DFT, with a dipole correction and Gaussian smearing of 0.2 eV, extrapolated to none. r²SCAN+rVV10 relaxed the slabs at a cutoff of 570 eV with a shifted 2×2 mesh, and their energies are single points with a shifted 3×3 mesh. rev-vdW-DF2, vdW-DF2 and RPBE each relaxed the lowest structure and its references again, with no search of its own (so a looser form may be lower in it) and with the slab scaled to its own lattice, at 510 eV (570 for vdW-DF2). The free adsorbate is in a box, at Γ with 0.01 eV of smearing. The DFT code's cutoffs are the middle of a smooth edge, and its single points have its search for lower electronic states. The slab's runs have no spin.", "slab": "The slab was cut from the bulk crystal, with 7 atomic layers, and Ta outermost on both sides. The lowest 3 are held at the bulk's places. Its cell has 48 Ta and 36 N, and one adsorbate on one side, which is 1.12 per nm².", "search": "The learned potential PET-MAD with D3 and another learned potential proposed poses from 208 starts and 48 further moves. DFT took a few steps in 12 trials, and went on to relax 5. The search was for the whole molecule, and didn't look for its reactions, whose products may lie much lower. Starts were put in contact, so a barrier may lie between the gas and a structure here.", "known_errors": "Against 5 measured energies of small molecules on RuO₂, IrO₂ and TiN, r²SCAN+rVV10 failed our check. It missed them by 0.47 eV on average (41% of their mean), mostly binding too strongly. The other methods' errors in the energies were 31% in rev-vdW-DF2, 17% in vdW-DF2 and 36% in RPBE. None of those adsorbates had P. Against the RPA on its own structures, on Cu, Ru, Mo and TiN, r²SCAN+rVV10 bound molecules more strongly by 0.42 eV on average (44%, in 38 cases), and atoms and radicals by 0.45 eV (12%, in 17). rev-vdW-DF2 did so by 21% and 13%. In 70 random cases, two searches that were at least as thorough as this one differed by over 0.05 eV in five (by up to 1.2 eV, or about 50%), and in a sixth only one of them found a minimum with the molecule whole. So a lower structure is missed in a few per cent or more. In 25 cases, 1.3 to 2 times the area moved the energy by 0.02 eV on average (1%), and 0.19 at most. On ten metallic faces two more held layers moved CO's and O's energies by 0.06 eV on average (2%), and by 0.13 at most.", "notes": ["θ-TaN has the structure of WC, and isn't the usual hexagonal phase, ε. Barrier films are mostly cubic or amorphous.", "The energies here count from a higher, metastable form."], "doubts": ["Some of these results are doubtful; see the notes after them."], "adsorption_energy_eV": {"r²SCAN+rVV10": -2.85, "rev-vdW-DF2": null, "vdW-DF2": null, "RPBE": null}, "why_null": {"rev-vdW-DF2": "It didn't keep this form in that functional. It is split into HP (bonded to the surface's Ta) and 2 × H (bonded to the surface's Ta). Within the adsorbate 2 P–H bonds opened.", "vdW-DF2": "It didn't keep this form in that functional. It is split into HP (bonded to the surface's Ta) and 2 × H (bonded to the surface's Ta). Within the adsorbate 2 P–H bonds opened.", "RPBE": "It didn't keep this form in that functional. It is split into HP (bonded to the surface's Ta) and 2 × H (bonded to the surface's Ta). Within the adsorbate 2 P–H bonds opened."}, "lower_product_from_another_start": {"about": "So in r²SCAN+rVV10 the whole adsorbate is at best metastable. The barrier to this wasn't calculated and may be high, and other products may lie lower.", "binding": "It is split into HP (bonded to the surface's Ta) and 2 × H (bonded to the surface's Ta). Within the adsorbate 2 P–H bonds opened.", "energy_from_the_same_zero_eV": {"r²SCAN+rVV10": -5.81, "rev-vdW-DF2": -5.27, "vdW-DF2": -4.32, "RPBE": -4.59}}, "in_r²SCAN+rVV10": {"geometry": {"about": "A bond here is a distance within 0.4 Å of the sum of two covalent radii, or 0.3 Å with H.", "binding": "Its P is bonded to 3 Ta of the surface; 2 of its H are each bonded to 1 Ta of the surface.", "bonds_to_the_surface": {"adsorbate P (which had bonds to 3 H) to surface Ta (which had 3 N among its neighbours)": {"ang": [2.43, 2.5, 2.5], "bond_index_ICOBI": [0.69, 0.45, 0.45]}, "adsorbate H (which had bonds to 1 P) to surface Ta (which had 3 N among its neighbours)": {"ang": [1.9, 1.9], "bond_index_ICOBI": [0.34, 0.34]}}, "height_of_its_lowest_P_over_the_outermost_Ta_ang": 1.79, "its_most_changed_bonds_free_and_adsorbed_ang": {"P–H": [[1.419, 1.698], [1.419, 1.697], [1.419, 1.41]]}, "angles_free_and_adsorbed_deg": {"at its bonded P": [[92.8, 92.8, 92.8], [85.7, 85.7, 121.8]]}, "largest_move_in_the_slab_but_for_H_ang": {"Ta": 0.05}, "shortest_distance_to_its_periodic_images_ang": 7.72}, "parts_of_the_energy_eV": {"straining_the_slab": 0.11, "straining_the_adsorbate": 1.62, "joining_the_two_in_those_shapes": -4.58}, "rVV10's_term_within_the_whole_eV": -0.27, "bader_charges_e": {"net_on_the_adsorbate's_atoms": -1.03, "at_its_closest_bonds_before_and_after": {"adsorbate P (which had bonds to 3 H)": [1.52, 0.14], "adsorbate H (which had bonds to 1 P)": [-0.51, -0.35], "surface Ta (which had 3 N among its neighbours)": [0.79, 1.05]}}, "dipole_of_the_free_adsorbate_debye": 0.64, "work_function_clean_and_covered_eV": [5.23, 4.68], "d_band_centre_of_the_clean_site_from_the_fermi_level_eV": {"Ta": 1.42}, "vibrations": {"about": "Harmonic and unscaled. The slab is fixed but for atoms bonded to the adsorbate (unless 6.5 or more times as heavy as their partner), so some modes are partly the slab's. The zero-point change is with all of it fixed. The adsorbed list has only modes with over 12% of their kinetic energy on the adsorbate. Modes against the surface are rough, and those under 100 cm⁻¹ aren't listed.", "free_per_cm": [2404, 2403, 2392, 1132, 1132, 1000], "adsorbed_per_cm": [2403, 1576, 1566, 906, 882, 615, 562, 439, 391, 325, 265, 208, 144, 116], "change_of_zero_point_energy_on_adsorption_eV": -0.03}, "structure": {"about": "In Å, from the slab's nearest atom, with z along the outward normal.", "cell_ang": [[10.15, 0.0, 0.0], [-5.075, 8.79, 0.0], [0.0, 0.0, 26.0]], "adsorbate": ["P -0.78 1.59 1.76", "H -2.47 1.63 1.89", "H 0.10 0.15 1.89", "H -0.78 1.59 3.17"], "nearest_atoms_of_the_slab": ["Ta 0.00 0.00 0.00", "Ta -2.54 1.47 0.00", "Ta 0.03 2.99 -0.05", "Ta 2.60 1.50 -0.02", "Ta -2.55 4.47 -0.02", "Ta 2.55 -1.43 -0.02", "Ta -5.06 2.96 -0.02", "Ta 0.01 -2.90 -0.03", "Ta -5.06 0.03 -0.03", "N 0.86 1.49 -1.48", "N -1.68 2.96 -1.48", "Ta -2.55 -1.48 -0.04", "N -1.68 0.02 -1.49", "N 0.86 -1.44 -1.49", "N -4.22 1.49 -1.49"]}}, "orbital_levels_from_the_vacuum_eV": {"about": "An empty level within 1.2 eV of the vacuum is left out.", "r²SCAN+rVV10": {"free_adsorbate": {"highest_filled": -6.95}}}, "notes_on_the_results": {"doubts": ["It counts as whole, but has 2 P–H bonds stretched by over 18%, and so has gone part of the way to a reaction."]}, "runs_below": "They are those on the slab with its adsorbate, and any that ran out of memory. The references' had like inputs, and are left out with their warnings. The first steps were stopped after six on purpose, which the DFT code can call a failure.", "run_times": ["relaxations with a learned potential, and not DFT (88 atoms): 19 s on one shared H100.", "search for poses with the learned potential PET-MAD-S 1.6.0 and D3 (88 atoms): 486 s on 16 vCPUs (Intel Xeon).", "r²SCAN+rVV10 first steps from several poses in the DFT code, 4 runs (88 atoms): 369 to 791 s each on 8 vCPUs (AMD EPYC).", "r²SCAN+rVV10 relaxation, 3 runs (88 atoms): 187 to 281 s each on 8 vCPUs (AMD EPYC).", "r²SCAN+rVV10 forces at displaced structures, for vibrations, in the DFT code (88 atoms): 3,919 s on 8 vCPUs (Intel Xeon).", "run in the DFT code that needed more memory, 2 runs: 405 to 516 s each on 8 vCPUs (AMD EPYC).", "r²SCAN+rVV10 single point (88 atoms): 696 s on 16 vCPUs (AMD EPYC).", "r²SCAN+rVV10 single point (88 atoms): 400 s on 8 vCPUs (AMD EPYC).", "rev-vdW-DF2 relaxation, 2 runs (88 atoms): 108 to 174 s each on 8 vCPUs (AMD EPYC, Intel Xeon).", "rev-vdW-DF2 single point, 2 runs (88 atoms): 108 s each on 8 vCPUs (AMD EPYC).", "vdW-DF2 relaxation, 2 runs (88 atoms): 127 to 285 s each on 8 vCPUs (AMD EPYC, Intel Xeon).", "vdW-DF2 single point, 2 runs (88 atoms): 126 to 138 s each on 8 vCPUs (AMD EPYC).", "RPBE relaxation, 2 runs (88 atoms): 98 to 249 s each on 8 vCPUs (AMD EPYC, Intel Xeon).", "RPBE single point, 2 runs (88 atoms): 102 to 104 s each on 8 vCPUs (AMD EPYC)."]}